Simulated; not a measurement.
{"formula": "Ca3IrN3", "space_group": "Cmcm", "property": "lattice thermal conductivity", "of": {"temperature_K": 300}, "method": {"name": "the phonons' Boltzmann equation with three-phonon, four-phonon and isotope scattering but none by electrons, and wave-like tunnelling between branches, on forces from r²SCAN", "program": "The DFT code, phono3py 4.13 and FourPhonon 1.3, with our own scripts for the force constants", "known_error": "In our test on six metals, against the lattice's part in published calculations that have the electrons' scattering, three came within 15% and three were about 2 to 4 times too high, and four carbides and nitrides that we checked for their high values were 4 to 9 times too high."}, "notes": ["The crystal is taken as perfectly ordered, and any mixing of its elements on one kind of site, as in a solid solution, would usually lower the conductivity, and greatly if their masses differ widely.", "The conductivity is a mean over directions, for the perfect lattice as it is at 0 K, whether or not that survives to this temperature.", "The force constants were fitted to the forces in 100 randomly displaced supercells, without the long-range forces of Born charges, which need a gap.", "In r²SCAN the crystal has no gap, or one of under 0.1 eV. Heat that electrons carry, which is most of a good metal's, is left out, and so is their scattering of phonons. In our test, InAs, InSb and black phosphorus, whose calculated gaps are under 0.1 eV, came within 13% of their measured conductivities. Cu, TiC and θ-TaN came within 15% of the lattice's part in published calculations that have that scattering, but W was 4 times as high. Al was about 2 to 3.5 times as high as published even without it. TiN, HfN, TaC and NbC, which were checked for their high values, were 4 to 9 times as high as published lattice parts.", "The strongest bonds set the cubic forces' share, which says little of a loosely held atom.", "The carriers' medians are weighted by the heat that each mode carries, and that of the free path needn't be the product of the other two. These medians follow whichever modes still carry the heat, so more scattering can raise them.", "Branches are counted from the lowest at each wavevector.", "The phonons' mesh has 550 wavevectors, and a listed mode's share of the heat is that of all its equivalent wavevectors together. The modes nearest Γ also stand for the longer waves that the mesh misses, so their shares, and those of the lowest frequencies, depend on the mesh.", "Tunnelling between branches is in the conductivity, and is left out of the shares of the heat and of the medians.", "An element's sites are numbered in the order in which the structure lists them.", "The heat capacity and the diffusivity too are the vibrations' alone.", "The supercells' electrons are smeared by 0.2 eV, which weakens any anomaly that comes from the Fermi surface.", "Wavevectors q are in the reciprocal axes of the conventional cell. After ≡ comes the shortest equivalent one.", "The values leave out spin–orbit coupling."], "structure": {"cell": {"a": 8.499, "b": 10.345, "c": 4.948}, "sites": [["Ca", "4c", 0, 0.1067, 0.25], ["Ca", "8g", 0.2136, 0.3841, 0.25], ["Ir", "4c", 0, 0.6953, 0.25], ["N", "4c", 0, 0.8798, 0.25], ["N", "8g", 0.2061, 0.6213, 0.25]], "relaxed_in": "r²SCAN", "starting_structure": "a calculated one from the Open Quantum Materials Database"}, "values": {"conductivity_W_per_m_K": 5.9, "conductivity_by_axis_W_per_m_K": {"a": 5.1, "b": 5.2, "c": 7.3}, "isotopically_pure_conductivity_W_per_m_K": 5.9, "conductivity_in_100_nm_grains_W_per_m_K": 3.7, "conductivity_by_axis_within_one_100_nm_grain_W_per_m_K": {"a": 3.3, "b": 3.2, "c": 4.6}, "frequency_below_which_heat_is_carried_in_100_nm_grains_cm-1": {"50%": 80, "90%": 228}, "percent_of_heat_by_the_lowest_three_branches_in_100_nm_grains": 61, "lattice_thermal_diffusivity_mm2_per_s": 2.7, "isochoric_heat_capacity_MJ_per_m3_K": 2.21, "heat_carriers": {"median_free_path_nm": 38, "median_speed_km_per_s": 2.9, "median_lifetime_ps": 11, "percent_of_heat_capacity_that_carries_half_the_heat": 0.84}, "frequency_below_which_heat_is_carried_cm-1": {"50%": 59, "90%": 177}, "percent_of_heat_by_frequency_cm-1": {"0 to 25": 17, "25 to 50": 24, "50 to 75": 23, "75 to 100": 14, "100 to 125": 5, "125 to 150": 4, "150 to 175": 3, "175 to 200": 2, "200 to 225": 2, "225 to 250": 2, "over 250": 5}, "percent_of_heat_by_branch": {"1": 34, "2": 25, "3": 16, "4": 4, "5": 3, "6": 2, "7 to 42": 17}, "modes_that_carry_the_most_heat": [{"branch": 2, "at": "q = (0, 0, 1/11)", "equivalent_wavevectors": 2, "frequency_cm-1": 20, "speed_km_per_s": 3.2, "lifetime_ps": 220, "percent_of_heat": 4.2}, {"branch": 2, "at": "q = (0, 1/5, 0)", "equivalent_wavevectors": 2, "frequency_cm-1": 20, "speed_km_per_s": 3.1, "lifetime_ps": 170, "percent_of_heat": 3.4}, {"branch": 1, "at": "q = (0, 0, 1/11)", "equivalent_wavevectors": 2, "frequency_cm-1": 19, "speed_km_per_s": 3.0, "lifetime_ps": 180, "percent_of_heat": 3.2}, {"branch": 1, "at": "q = (1/5, 1/5, 0)", "equivalent_wavevectors": 4, "frequency_cm-1": 31, "speed_km_per_s": 3.0, "lifetime_ps": 76, "percent_of_heat": 2.8}, {"branch": 1, "at": "q = (1/5, 0, 0)", "equivalent_wavevectors": 2, "frequency_cm-1": 23, "speed_km_per_s": 3.0, "lifetime_ps": 110, "percent_of_heat": 2.6}, {"branch": 3, "at": "q = (0, 1/5, 1/11)", "equivalent_wavevectors": 4, "frequency_cm-1": 48, "speed_km_per_s": 5.0, "lifetime_ps": 26, "percent_of_heat": 2.4}, {"branch": 1, "at": "q = (1/5, 0, 1/11)", "equivalent_wavevectors": 4, "frequency_cm-1": 31, "speed_km_per_s": 3.2, "lifetime_ps": 52, "percent_of_heat": 2.2}, {"branch": 1, "at": "q = (0, 1/5, 0)", "equivalent_wavevectors": 2, "frequency_cm-1": 19, "speed_km_per_s": 2.8, "lifetime_ps": 120, "percent_of_heat": 2.0}], "heat_capacity_weighted_anharmonic_linewidth_percent_of_frequency": 1.6, "cubic_forces_at_classical_thermal_displacements_percent_of_harmonic": 18, "four_phonon_percent_of_heat_carrying_phonons_scattering": 5, "tunnelling_percent_of_conductivity": 4}, "ground_state": {"method": "r²SCAN", "program": "dft", "energy_above_hull_meV_per_atom": 0, "magnetic_order": "none"}, "notes_on_the_results": {"notes": ["The conductivity would be 6% higher without four-phonon scattering, and 1% lower in the relaxation-time approximation.", "Our own correction for the longest sound waves, which phono3py's mesh samples poorly, gives 14% of the conductivity.", "The grains' walls are taken to scatter every phonon. The conductivity in grains includes 0.21 W/(m K) of tunnelling, which was calculated again with the walls' scattering added to the modes' widths. The values by axis within one grain include tunnelling.", "Tunnelling isn't calculated again for the mean values without four-phonon scattering and with one isotope of each element, but is held at 0.21 W/(m K).", "By the fitted force constants, the lowest optical mode at Γ is 75 cm⁻¹, with 62% of its kinetic energy on Ca (57% on Ca2), 22% on Ir and 16% on N (14% on N2); and the lowest mode of the waves that double the cell, at the zone-boundary point q = (1, 0, 0) ≡ (0, 1, 0), is 64 cm⁻¹, moving the atoms mostly along a, with 63% of its kinetic energy on Ir, 23% on Ca (20% on Ca2) and 15% on N (12% on N2). A mode can be low because its atoms are heavy, so these shares needn't show which atom is held most loosely.", "A separate calculation of its harmonic spectrum, by frozen waves, found no imaginary mode at its own wavevectors."]}, "run_times": {"this_property": ["Drawing of randomly displaced supercells: 2 s on 4 vCPUs (AMD EPYC).", "r²SCAN single point, 104 runs: from 13 s (56 atoms, 18 k-points) to 65 s (70 atoms, 36 k-points) on 16 vCPUs, summing to 52 min.", "phono3py and FourPhonon, phonon Boltzmann transport with three-phonon scattering and randomly sampled four-phonon processes, after a fit of force constants to given forces (14 atoms, 550 three-phonon q-points): 3.5 min on 16 vCPUs (Intel Xeon).", "Together these used 15 vCPU-hours."]}}